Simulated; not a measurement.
{"formula": "ScMoO4Cl", "space_group": "P4/nmm", "property": "effective masses", "method": {"name": "r²SCAN without spin–orbit coupling or phonons, as the bare bands' conductivity masses, averaged over each edge's carriers at 300 K", "program": "The DFT code and BoltzTraP2 26.3.1", "known_error": "In our tests against HSE06 with spin–orbit coupling, r²SCAN's mean masses were 8% off for the electrons of 12 semiconductors and 13% off for the holes of nine, which were mostly too light."}, "notes": ["A carrier's mass is the harmonic mean over directions.", "The distance to the next band is the least at one k-point, among the states within 0.1 eV of the edge.", "The remaining notes are on the crystal's structure and ground state.", "In a wide-gap oxide of Ti, V, Nb, Ta, Mo or W, the gap in r²SCAN is typically 0 to 15% below the measured edge of absorption, by our tests."], "structure": {"origin_choice": 2, "cell": {"a": 6.987, "c": 5.116}, "sites": [["Sc", "2c", 0.25, 0.25, 0.2382], ["Mo", "2a", 0.75, 0.25, 0], ["O", "8i", 0.25, 0.5445, 0.2], ["Cl", "2c", 0.25, 0.25, 0.7188]], "relaxed_in": "r²SCAN", "starting_structure": "a calculated one from the Open Quantum Materials Database"}, "values": {"electron_mass_mₑ": 1.1, "electron_masses_by_direction_mₑ": {"in the ab plane": 0.79, "along c": 8.5}, "electron_density_of_states_mass_mₑ": 1.6, "effective_density_of_conduction_states_at_300_K_per_cm3": 5.2e+19, "conduction_bottom_at": "Γ", "distance_to_the_next_conduction_band_eV": 0.76, "hole_mass_mₑ": 2.7, "hole_masses_by_direction_mₑ": {"in the ab plane": 3.5, "along c": 1.9}, "hole_density_of_states_mass_mₑ": 5.7, "effective_density_of_valence_states_at_300_K_per_cm3": 3.4e+20, "valence_top_at": "Z", "distance_to_the_next_valence_band_eV": 0.0}, "ground_state": {"method": "r²SCAN", "program": "dft", "energy_above_hull_meV_per_atom": 0, "magnetic_order": "none"}, "notes_on_the_results": {"notes": ["Two bands meet at the valence top, to within 5 meV."]}, "run_times": {"this_property": ["r²SCAN single point with band energies, 2 runs (14 atoms, 48 k-points): 10 s (bands at 25 k-points) and 12 s (bands at 30 k-points) on 4 vCPUs (Intel Xeon).", "r²SCAN single point with band energies, 4 runs (14 atoms, 48 k-points): from 7 s (bands at 147 k-points) to 9 s (bands at 320 k-points) on 16 vCPUs, summing to 33 s.", "BoltzTraP2, band interpolation and Boltzmann transport (14 atoms, 7 bands, 359 irreducible k-points): 17 s on 4 vCPUs (AMD EPYC).", "Together these used 11 vCPU-minutes."]}}